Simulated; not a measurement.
{"step": "Mo(PF3)* → Mo* + PF3*", "face": "tetragonal MoSi₂(110)", "about": "Part of a network of reactions for the thermal atomic layer deposition of MoSi2 on itself. The slab was cut from the crystal at rev-vdW-DF2's lattice (a = 3.215, c = 7.867 Å), and is 6.8 Å thick, with its lowest 50% of atoms held and Mo and Si outermost. In rev-vdW-DF2 its surface energy is 8% above that of the lowest face that was tried, (112), at chemical potentials midway between those of the film's equilibria with its two neighbouring solids. In rev-vdW-DF2's tests of this slab with Cl, CO and an adatom, a finer k-mesh than the energies' moved an energy of adsorption by up to 0.005 eV (0.2%), a wider cell (where the site was the same) by 0.007 eV (0.3%), and more held layers by 0.04 eV (2.1%), where the percentages are of those energies' mean size. The film is taken to be this form of the crystal, though it may grow in another, or be amorphous.", "method": "Plane-wave PAW DFT in our DFT code. rev-vdW-DF2 made the structures and vibrations, from starts that learned potentials proposed, and r²SCAN+rVV10, optB88-vdW and RPBE are single points on those structures. optB88-vdW is close kin to rev-vdW-DF2, so their agreement shows little, and RPBE has no dispersion, so it binds large fragments too weakly. A star marks what is adsorbed. Each fragment is alone in its cell on a clean face, where a film that grows is crowded and rough. Energies are electronic, with no zero-point energy unless they say so. The slab is Mo28Si56, with its lowest 42 atoms held, in a cell of 1.25 nm² by 22.5 Å, with a dipole correction. Its k-mesh is 2×2 shifted for structures and 3×3 for energies, which are extrapolated from a Gaussian smearing of 0.2 eV. Each energy had a search for lower electronic states. rev-vdW-DF2's also tested for a magnet, and the other methods have spin only where it found one. Wavenumbers are with the slab held still, so by the reduced mass the stretch of a bond to one of its atoms is too low, by up to about half where that atom is much the lighter. Reactants and products are each at their lowest found, and apart, from runs that aren't among those timed here. Atoms count as bonded within 1.22 times the sum of their covalent radii plus 0.1 Å, and hollows of different stacking aren't told apart.", "search": "The learned potential PET-MAD began 18 scans and 40 guesses with the bonds half made, and refined the lowest, which it also tried at 24 other places. Another learned potential climbed from 32 copies of the lowest tops. DFT tried 2 of the lowest paths, and a lower one may exist. Moves between sites and conformers are taken to be faster than the step. One calculator jumped between all these structures, which is the likely cause of any warning on its trajectory's energy.", "known_errors": ["Against 15 barriers of small molecules on Ru, Rh, Ir and NiAl, derived from measurements (three are those of functionals that match molecular beams, one of them RPBE), the mean absolute error was 0.41 eV (46% of the mean size) in rev-vdW-DF2, 0.50 (55%) in r²SCAN+rVV10, 0.35 (39%) in optB88-vdW and 0.16 (18%) in RPBE. On average rev-vdW-DF2 put the 7 from the gas 0.56 eV (77%) too low, the 5 splittings on the surface 0.29 eV (31%) too low and the 3 recombinations 0.28 eV (22%) too high. In rev-vdW-DF2, 29 differences between them of over 0.2 eV (0.87 on average) were 58% off, and 86% had the right sign. So rev-vdW-DF2 missed our pass mark (0.2 eV and 25%, with differences under 50% off and 85% right in sign). RPBE met it. Trends between faces are barely tested. No measured case had a halogen, a precursor or a large ligand, or was on Mo or a silicide.", "In all 26 whole reactions that were checked against tabulated enthalpies (of metal halides, carbonyls and RuO₄), all four methods put the way from the gaseous precursor to the film too far uphill, by a mean 1.6 to 1.9 eV a molecule (47% to 57% of the mean size). Their spread doesn't show this error, and how it's shared among the steps is unknown.", "A random 162 steps were searched again on PET-MAD alone, about three times as hard and from another seed. In rev-vdW-DF2 its top was over 0.1 eV lower (about 14% of a typical barrier) in 24, and that much higher in 11. Only 10 of the lower ones were converged saddles that lead to the products, and those were at most 0.5 eV lower.", "As a test of the program alone, VASP made r²SCAN+rVV10 single points on the same structures for 1099 steps of smaller fragments without spin. Its barriers differed from our DFT code's by a mean 0.004 eV (0.6% of their mean size), and by at most 0.03."], "outcome": "The top is a saddle that was converged on DFT's forces, with a negative curvature along its mode. DFT relaxations from its two sides gave the structures before and after it. Those could stop at 0.05 eV/Å, so either may be a shelf and no true minimum.", "top_above_the_reactants_eV": {"rev-vdW-DF2": 0.19, "r²SCAN+rVV10": 0.18, "optB88-vdW": 0.18, "RPBE": 0.07, "range": "0.12 eV, 77% of their mean size (0.01 eV without RPBE)"}, "reaction_energy_eV": {"rev-vdW-DF2": 0.06, "r²SCAN+rVV10": 0.13, "optB88-vdW": 0.05, "RPBE": -0.02, "range": "0.15 eV, of values near zero (0.08 eV without RPBE)", "signs": "too near zero to tell"}, "rates": {"about": "By transition-state theory, at kT/h over the highest in free energy of the top and the two sides, with no tunnelling, diffusion or count of equivalent paths. Where two fragments meet, a constant is per site, and is to be multiplied by both coverages. The adsorbate's atoms vibrate harmonically on a rigid slab, with imaginary modes and those under 50 cm⁻¹ raised to that, which understates the entropy of what is loosely bound.", "°C": [200, 300, 400], "forward": {"rev-vdW-DF2_zero_point_change_to_the_top_eV": 0.0, "rev-vdW-DF2_prefactor_over_the_top_at_300_°C_per_s": "3.6e+12", "log10_rate_constant_per_s": {"rev-vdW-DF2": [10.5, 10.9, 11.1], "r²SCAN+rVV10": [10.6, 11.0, 11.2], "optB88-vdW": [10.6, 10.9, 11.2], "RPBE": [11.8, 11.9, 12.0], "range": [1.3, 1.0, 0.9], "range_without_RPBE": [0.1, 0.1, 0.1]}}, "backward": {"rev-vdW-DF2_zero_point_change_to_the_top_eV": -0.01, "rev-vdW-DF2_prefactor_over_the_top_at_300_°C_per_s": "3.2e+12", "log10_rate_constant_per_s": {"rev-vdW-DF2": [11.2, 11.4, 11.6], "r²SCAN+rVV10": [12.0, 12.1, 12.2], "optB88-vdW": [11.2, 11.4, 11.6], "RPBE": [11.6, 11.8, 11.9], "range": [0.8, 0.7, 0.6], "range_without_RPBE": [0.8, 0.7, 0.6]}}}, "in_rev-vdW-DF2": {"apart": {"Mo(PF3)*": "Mo to 2 Mo and 2 Si; P to 1 Mo", "Mo*": "Mo to 2 Mo and 2 Si", "PF3*": "P to 1 Mo"}, "along_the_path": {"before": {"eV_against_the_top_on_the_structures_mesh": -0.19, "parting_Mo1–F4_Å": 2.48, "bonded": "Mo to 2 Mo and 2 Si; P to 1 Mo"}, "top": {"eV_against_the_top_on_the_structures_mesh": 0.0, "parting_Mo1–F4_Å": 3.83, "bonded": "Mo to 1 Mo and 3 Si; P to 1 Mo"}, "after": {"eV_against_the_top_on_the_structures_mesh": -0.05, "parting_Mo1–F4_Å": 4.24, "bonded": "Mo to 1 Mo and 2 Si; P to 1 Mo"}}, "at_the_top": {"bonds_to_the_slab_Å": {"Mo1–Mo(s)": [2.35], "Mo1–Si(s)": [2.35, 2.57, 3.01], "P3–Mo(s)": [2.34]}, "own_bonds_Å": {"F2–P3": 1.59, "P3–F4": 1.6, "P3–F5": 1.6}, "bader_charge_e": -0.27, "bader_charges_e": {"Mo1": 0.02, "F2": -0.8, "P3": 2.13, "F4": -0.81, "F5": -0.81}, "work_function_eV": {"clean": 4.45, "with_it": 4.53}, "d_band_centre_of_the_bonded_atoms_when_clean_eV": -0.11, "moment_of_the_cell_μB": 0.55, "largest_move_of_a_slab_atom_Å": 0.3, "wavenumbers_cm-1": "16 43 45 49 145 188 195 202 234 348 350 479 750 774 780", "structure_Å": "Mo1 0.00 0.00 1.74; F2 -4.14 -4.20 3.15; P3 -4.02 -2.87 2.29; F4 -2.77 -2.26 3.09; F5 -5.13 -2.05 3.09; Si(s) 1.98 0.56 0.20; Si(s) -2.33 -0.94 0.08; Si(s) -0.67 1.29 -0.11; Mo(s) 0.25 -1.47 -0.07; Mo(s) -4.02 -2.92 -0.05"}}, "doubts": ["Some of these results are doubtful; see the notes after them."], "notes_on_the_results": {"doubts": ["Mo(PF3)* has a ligand that touches its Mo only by another atom than the usual P, which is 3.73 Å away.", "On a rigid slab the saddle has no imaginary mode, so its lowest one is left out of the rates."]}, "run_times": ["a search for a fragment's poses with the learned potential PET-MAD (89 atoms): 512 s on 16 vCPUs (Intel Xeon).", "a search for a step's saddles with the learned potential PET-MAD (89 atoms): 1,437 s on 16 vCPUs (AMD EPYC).", "rev-vdW-DF2 search for a saddle and its ends in our DFT code, with the learned potential PET-MAD choosing the steps, 2 runs (89 atoms): 1,644 to 3,080 s each on 16 vCPUs (Intel Xeon).", "rev-vdW-DF2 relaxation of a slab in our DFT code (84 atoms): 23 s on 16 vCPUs (AMD EPYC).", "rev-vdW-DF2 single point on a slab in our DFT code, with a search for lower electronic states, 3 runs (84 to 89 atoms): 35 to 765 s each on 16 vCPUs (AMD EPYC, Intel Xeon).", "r²SCAN+rVV10 single point on a slab in our DFT code, with a search for lower electronic states, 2 runs (84 to 89 atoms): 251 to 732 s each on 16 vCPUs (Intel Xeon).", "optB88-vdW single point on a slab in our DFT code, with a search for lower electronic states, 2 runs (84 to 89 atoms): 63 to 356 s each on 16 vCPUs (Intel Xeon).", "RPBE single point on a slab in our DFT code, with a search for lower electronic states, 2 runs (84 to 89 atoms): 101 to 196 s each on 16 vCPUs (AMD EPYC, Intel Xeon).", "searches for saddles and their ends with a learned potential, and not DFT (89 atoms): 8 s on one shared H100.", "rev-vdW-DF2 force constants of an adsorbate by finite differences in our DFT code (89 atoms): 1,881 s on 16 vCPUs (Intel Xeon)."]}